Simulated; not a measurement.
{"material": "amorphous Al₅₀Si₅₀ oxynitride with 35% N", "nominal_atomic_percent": {"Al": 20.09, "N": 20.94, "O": 38.89, "Si": 20.09}, "how_its_cells_were_made": "The learned potential PET-MAD-S 1.6 cooled 6 melts of about 102 atoms (starting temperature 3800 to 4300 K) at 84 to 94 K/ps, with its pressure corrected to DFT's, to 45% of their starting temperature, and then to 300 K in a few ps. VASP, in r²SCAN+rVV10 without spin, then relaxed each glass's atoms and volume at 0 K. Springs kept the hot anions from pairing. So fast a quench leaves more disorder than a real glass has, and the composition may really crystallise or unmix.", "cell": "Number 2 of 6. One cell's values scatter about the glass's.", "atoms_in_the_cell": {"Al": 20, "N": 22, "O": 39, "Si": 21}, "structure": {"method": "A learned potential's quench, last relaxed in r²SCAN+rVV10 by our DFT code.", "cubic_cell_side_angstrom": 10.588, "positions_angstrom": {"Al": [[9.36, 4.88, 5.33], [1.68, 5.73, 6.09], [5.47, 9.95, 5.66], [8.26, 0.09, 2.59], [4.17, 6.92, 5.88], [0.68, 9.86, 6.58], [9.9, 1.86, 4.11], [2.49, 9.02, 4.44], [6.48, 7.23, 1.13], [6.62, 10.38, 0.19], [1.13, 5.25, 0.88], [3.22, 1.08, 6.95], [2.96, 8.81, 7.48], [3.55, 1.78, 10.33], [0.1, 5.82, 8.4], [3.02, 6.68, 9.51], [5.6, 8.46, 8.43], [3.65, 4.69, 1.48], [8.87, 8.4, 0.74], [1.3, 2.17, 1.7]], "N": [[4.78, 3.71, 0.24], [9.73, 0.31, 6.8], [2.54, 1.06, 1.03], [7.81, 4.1, 4.44], [7.59, 2.73, 10.56], [5.77, 7.84, 2.66], [8.67, 1.99, 2.57], [0.53, 8.65, 4.98], [2.33, 3.01, 9.59], [9.38, 6.39, 4.1], [10.46, 6.19, 6.47], [3.23, 2.89, 6.95], [1.61, 9.73, 2.91], [2.48, 10.17, 6.19], [0.91, 2.17, 3.49], [9.38, 0.03, 4.16], [5.72, 6.27, 5.01], [6.18, 10.09, 8.98], [3.48, 7.51, 4.27], [6.68, 4.63, 8.82], [10.5, 2.2, 0.39], [2.0, 3.99, 1.99]], "O": [[5.49, 6.34, 10.56], [9.49, 9.16, 2.25], [6.53, 10.34, 2.28], [8.79, 8.44, 5.95], [0.3, 4.62, 9.94], [8.22, 6.86, 1.47], [7.13, 10.37, 5.59], [4.82, 8.62, 6.72], [0.09, 6.38, 1.66], [8.83, 4.52, 2.09], [7.79, 5.3, 6.53], [6.65, 7.17, 8.11], [9.89, 8.69, 10.0], [2.75, 5.9, 0.46], [5.57, 3.7, 5.8], [1.25, 9.3, 8.23], [3.91, 5.18, 8.76], [4.65, 10.0, 4.13], [7.15, 8.67, 0.32], [1.58, 4.89, 7.75], [6.34, 3.16, 2.33], [3.35, 3.23, 4.24], [0.16, 2.47, 8.19], [3.73, 0.78, 8.76], [1.23, 7.03, 9.3], [4.62, 5.44, 2.65], [4.98, 0.71, 6.68], [5.39, 1.23, 0.45], [8.27, 2.52, 7.81], [8.35, 0.35, 0.67], [5.84, 2.24, 8.58], [3.44, 5.23, 5.95], [1.14, 4.67, 4.72], [3.86, 8.13, 8.97], [2.58, 7.24, 6.81], [1.84, 9.09, 0.25], [9.76, 2.82, 5.7], [9.0, 6.04, 8.78], [4.04, 9.53, 1.6]], "Si": [[7.22, 3.02, 8.9], [5.23, 9.42, 2.72], [3.96, 3.72, 5.66], [6.61, 4.89, 5.34], [0.63, 3.0, 9.67], [2.78, 3.89, 8.23], [9.94, 7.39, 5.35], [0.84, 8.61, 9.68], [9.3, 6.05, 2.45], [2.48, 10.04, 1.46], [7.84, 3.49, 2.91], [0.04, 9.5, 3.48], [4.85, 6.74, 3.57], [8.9, 1.94, 0.8], [6.04, 2.7, 0.81], [9.63, 1.98, 7.12], [5.35, 0.75, 8.3], [1.82, 3.58, 3.71], [8.68, 10.05, 5.69], [5.3, 4.95, 9.74], [7.59, 5.89, 8.08]]}}, "density": {"method": "The volume that VASP's r²SCAN+rVV10 gave after the learned potential's quench.", "known_error": "It was 4% from the measured density (root mean square) in 45 oxide glasses and dense films.", "g_per_cm3": 2.88}, "thermal_conductivity": {"method": "Calculated by the harmonic theory of Allen and Feldman, in r²SCAN+rVV10 without spin, by our plane-wave PAW DFT code. That relaxed the cell's atoms again at its volume, to 0.003 eV/Å, and found its force constants by perturbation theory, at 500 eV and Γ. They were interpolated to 4×4×4 wavevectors, with the long-ranged forces of the Born charges. A mode's diffusivity sums its couplings to the others by the heat flux, and we gave that sum's delta function a Gaussian's standard deviation of 1.6 meV, which is four spacings of the lower half of the modes. The modes have Bose–Einstein statistics, and the structure is frozen at every temperature. Anharmonicity, the long free paths of sound waves, any electrons' heat and a film's interfaces are left out.", "known_error": "It usually reads low, and it failed its check on films. For about 55 bulk oxide glasses at room temperature, it gave a median 0.8 of the measured value, and 0.65 to 1.1 for eight in ten. About a quarter of those were measured as diffusivities, which we multiplied by our own heat capacities. For 19 oxide and nitride films the median was 0.8 too, but that range was 0.5 to 1.6, and it predicted the changes between one laboratory's films no better than assuming none. In–Zn and In–Ga–Zn oxides read 0.45 to 0.75, and no oxide of Hf or Zr could be checked. Other temperatures are nearly unchecked, and the cold values can be much lower still, as Si₃N₄'s was at 100 K.", "at_300_k_w_per_m_k": 1.25, "along_x_y_and_z_at_300_k_w_per_m_k": [1.35, 1.13, 1.27], "by_temperature_w_per_m_k": {"100 K": 0.492, "150 K": 0.771, "200 K": 0.981, "250 K": 1.14, "300 K": 1.25, "400 K": 1.41, "500 K": 1.5, "600 K": 1.56}}, "dielectric_response": {"method": "Perturbation theory in r²SCAN+rVV10 by our DFT code, on a shifted 2×2×2 mesh, with the ions' part from the harmonic modes at Γ. One soft mode can dominate that part in a cell.", "known_error": "These weren't themselves checked against measurements. In 356 oxide cells both constants were a median 2% above those of a method in VASP, whose static constant erred by about 25% against measured oxides. That one was 1.6 to 1.8 times too high for five of nine films with much La or Zr, and only 0.4 to 0.6 of the four highest measured constants, those of Nb₂O₅, SrTa₂O₆, LaLuO₃ and a bismuth borate.", "electronic_dielectric_constant": 3.07, "static_dielectric_constant": 7.96, "mean_born_charges_e": {"Al": 2.77, "N": -2.2, "O": -1.89, "Si": 3.18}}, "run_times": ["r²SCAN+rVV10 relaxation, perturbation theory with a field and Allen–Feldman sums in our DFT code (102 atoms): 328 s on 16 vCPUs (AMD EPYC)."]}